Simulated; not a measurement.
{"step": "CoCp(CO)2* → Co(CO)2* + (Cp)*", "abbreviations": {"Cp": "cyclopentadienyl, C5H5"}, "face": "CoSi₂(111)", "about": "Part of a network of reactions for the thermal atomic layer deposition of CoSi2 on itself. The slab was cut from the crystal at rev-vdW-DF2's lattice (a = 5.349 Å), and is 10.7 Å thick, with its lowest 50% of atoms held and Si outermost. In rev-vdW-DF2 it had the lowest surface energy of 18 endings of 9 low-index faces that aren't polar, each in its smallest cell, at chemical potentials midway between those of the film's equilibria with its two neighbouring solids. In rev-vdW-DF2's tests of this slab with Cl, CO and an adatom, a finer k-mesh than the energies' moved an energy of adsorption by up to 0.02 eV (1.6%), a wider cell (where the site was the same) by 0.01 eV (1.2%), and more held layers by 0.09 eV (7.5%), where the percentages are of those energies' mean size.", "method": "Plane-wave PAW DFT in our DFT code. rev-vdW-DF2 made the structures and vibrations, from starts that learned potentials proposed, and r²SCAN+rVV10, optB88-vdW and RPBE are single points on those structures. optB88-vdW is close kin to rev-vdW-DF2, so their agreement shows little, and RPBE has no dispersion, so it binds large fragments too weakly. A star marks what is adsorbed. Each fragment is alone in its cell on a clean face, where a film that grows is crowded and rough. Energies are electronic, with no zero-point energy unless they say so. The slab is Co48Si96, with its lowest 72 atoms held, in a cell of 1.49 nm² by 30 Å, with a dipole correction. Its k-mesh is 2×2 shifted for structures and 3×3 shifted for energies, which are extrapolated from a Gaussian smearing of 0.2 eV. Each energy had a search for lower electronic states. rev-vdW-DF2's also tested for a magnet, and the other methods have spin only where it found one. Wavenumbers are with the slab held still, so by the reduced mass the stretch of a bond to one of its atoms is too low, by up to about half where that atom is much the lighter. Reactants and products are each at their lowest found, and apart, from runs that aren't among those timed here. For a metal complex that any cycle doses, a whole silane, H2, O2, O3 and N2O, that is only among the forms in which it lands from the gas. Free molecules and solids were relaxed in rev-vdW-DF2 too, in cells and meshes of their own, and each method has one cutoff for them and the slab. Atoms count as bonded within 1.22 times the sum of their covalent radii plus 0.1 Å, and hollows of different stacking aren't told apart.", "search": "The learned potential PET-MAD began 64 scans, and refined the lowest, which it also tried at 24 other places. Another learned potential climbed from 32 copies of the lowest tops. DFT tried 2 of the lowest paths, and a lower one may exist. Moves between sites and conformers are taken to be faster than the step. One calculator jumped between all these structures, which is the likely cause of any warning on its trajectory's energy.", "known_errors": ["Against 15 barriers of small molecules on Ru, Rh, Ir and NiAl, derived from measurements (three are those of functionals that match molecular beams, one of them RPBE), the mean absolute error was 0.41 eV (46% of the mean size) in rev-vdW-DF2, 0.50 (55%) in r²SCAN+rVV10, 0.35 (39%) in optB88-vdW and 0.16 (18%) in RPBE. On average rev-vdW-DF2 put the 7 from the gas 0.56 eV (77%) too low, the 5 splittings on the surface 0.29 eV (31%) too low and the 3 recombinations 0.28 eV (22%) too high. In rev-vdW-DF2, 29 differences between them of over 0.2 eV (0.87 on average) were 58% off, and 86% had the right sign. So rev-vdW-DF2 missed our pass mark (0.2 eV and 25%, with differences under 50% off and 85% right in sign). RPBE met it. Trends between faces are barely tested. No measured case had a halogen, a precursor or a large ligand, or was on Mo or a silicide.", "In all 26 whole reactions that were checked against tabulated enthalpies (of metal halides, carbonyls and RuO₄), all four methods put the way from the gaseous precursor to the film too far uphill, by a mean 1.6 to 1.9 eV a molecule (47% to 57% of the mean size). Their spread doesn't show this error, and how it's shared among the steps is unknown.", "A random 162 steps were searched again on PET-MAD alone, about three times as hard and from another seed. In rev-vdW-DF2 its top was over 0.1 eV lower (about 14% of a typical barrier) in 24, and that much higher in 11. Only 10 of the lower ones were converged saddles that lead to the products, and those were at most 0.5 eV lower.", "As a test of the program alone, VASP made r²SCAN+rVV10 single points on the same structures for 1099 steps of smaller fragments without spin. Its barriers differed from our DFT code's by a mean 0.004 eV (0.6% of their mean size), and by at most 0.03."], "outcome": "The top is a saddle that was converged on DFT's forces, with a negative curvature along its mode. DFT relaxations from its two sides gave the structures before and after it. Those could stop at 0.05 eV/Å, so either may be a shelf and no true minimum. It's the highest point of a path of several stages, not all of which DFT followed. ", "top_above_the_reactants_eV": {"rev-vdW-DF2": 0.69, "r²SCAN+rVV10": 0.84, "optB88-vdW": 0.72, "RPBE": 0.81, "range": "0.15 eV, 20% of their mean size (0.15 eV without RPBE)"}, "top_above_the_free_molecule_eV": {"rev-vdW-DF2": -0.64, "r²SCAN+rVV10": -0.79, "optB88-vdW": -0.6, "RPBE": 0.86, "range": "1.65 eV, 228% of their mean size (0.19 eV without RPBE)", "signs": "differ, but only by RPBE's"}, "reaction_energy_eV": {"rev-vdW-DF2": -0.91, "r²SCAN+rVV10": -1.05, "optB88-vdW": -0.71, "RPBE": -0.79, "range": "0.34 eV, 39% of their mean size (0.34 eV without RPBE)", "signs": "agree"}, "rates": {"about": "By transition-state theory, at kT/h over the highest in free energy of the top and the two sides, with no tunnelling, diffusion or count of equivalent paths. Where two fragments meet, a constant is per site, and is to be multiplied by both coverages. The adsorbate's atoms vibrate harmonically on a rigid slab, with imaginary modes and those under 50 cm⁻¹ raised to that, which understates the entropy of what is loosely bound.", "°C": [200, 300, 400], "forward": {"rev-vdW-DF2_zero_point_change_to_the_top_eV": -0.1, "rev-vdW-DF2_prefactor_over_the_top_at_300_°C_per_s": "9.8e+12", "log10_rate_constant_per_s": {"rev-vdW-DF2": [6.7, 7.9, 8.7], "r²SCAN+rVV10": [5.1, 6.5, 7.5], "optB88-vdW": [6.3, 7.5, 8.4], "RPBE": [5.4, 6.7, 7.7], "range": [1.6, 1.4, 1.2], "range_without_RPBE": [1.6, 1.4, 1.2]}}, "backward": {"rev-vdW-DF2_zero_point_change_to_the_top_eV": -0.03, "rev-vdW-DF2_prefactor_over_the_top_at_300_°C_per_s": "7.1e+12", "log10_rate_constant_per_s": {"rev-vdW-DF2": [-3.9, -1.0, 1.1], "r²SCAN+rVV10": [-7.0, -3.5, -1.1], "optB88-vdW": [-2.1, 0.5, 2.4], "RPBE": [-4.0, -1.0, 1.0], "range": [4.9, 4.0, 3.5], "range_without_RPBE": [4.9, 4.0, 3.5]}}, "from_the_gas": {"about": "Of an ideal gas that is trapped at every collision, and then either leaves or takes this step, on 15 sites a nm².", "collisions_per_site_and_s_at_10_Pa": [6000.0, 5500.0, 5000.0], "log10_chance_per_collision": {"rev-vdW-DF2": [0.0, -0.1, -0.4], "r²SCAN+rVV10": [0.0, 0.0, -0.1], "optB88-vdW": [0.0, -0.2, -0.6], "RPBE": [-14.3, -12.6, -11.4], "range": [14.3, 12.6, 11.3], "range_without_RPBE": [0.0, 0.2, 0.5]}}}, "in_rev-vdW-DF2": {"apart": {"CoCp(CO)2*": "Co to 1 Co and 1 Si; C to 1 Co", "Co(CO)2*": "Co to 3 Co and 4 Si; C to 1 Co", "(Cp)*": "C to 1 Si; C to 1 Co and 1 Si (×2)"}, "along_the_path": {"before": {"eV_against_the_top_on_the_structures_mesh": -0.07, "parting_Co1–C2_Å": 1.96, "bonded": "Co to 1 Co and 2 Si; C to 1 Co; C to 1 Si"}, "top": {"eV_against_the_top_on_the_structures_mesh": 0.0, "parting_Co1–C2_Å": 2.05, "bonded": "Co to 1 Co and 2 Si; C to 1 Si (×2); C to 1 Co"}, "after": {"eV_against_the_top_on_the_structures_mesh": -0.52, "parting_Co1–C2_Å": 3.41, "bonded": "Co to 1 Co and 3 Si; C to 1 Co; C to 1 Co and 1 Si; C to 1 Si"}}, "at_the_top": {"bonds_to_the_slab_Å": {"Co1–Si(s)": [2.47, 2.62], "Co1–Co(s)": [2.6], "C4–Si(s)": [2.41], "C6–Co(s)": [2.12], "C8–Si(s)": [2.0]}, "own_bonds_Å": {"Co1–C2": 2.05, "Co1–C4": 2.21, "C2–C4": 1.45, "C4–C6": 1.5, "C6–C8": 1.52, "C2–C10": 1.42, "C8–C10": 1.45, "Co1–C12": 1.77, "C12–O13": 1.16, "Co1–C14": 1.77, "C14–O15": 1.16}, "bader_charge_e": -0.75, "bader_charges_e": {"Co1": 0.41, "C2": -0.09, "C4": -0.19, "C6": -0.18, "C8": -0.49, "C10": -0.04, "C12": 0.9, "O13": -1.12, "C14": 0.87, "O15": -1.12}, "work_function_eV": {"clean": 5.15, "with_it": 4.57}, "d_band_centre_of_the_bonded_atoms_when_clean_eV": -1.25, "largest_move_of_a_slab_atom_Å": 0.2, "wavenumbers_cm-1": "73i 35 53 73 84 95 102 119 149 163 226 264 368 392 414 473 492 501 525 568 583 745 760 778 808 852 860 931 945 968 1015 1045 1055 1168 1183 1271 1339 1372 1952 1981 2913 2934 3075 3089 3106", "structure_Å": "Co1 0.00 0.00 1.77; C2 -1.07 1.05 3.16; H3 -0.69 0.71 4.12; C4 -2.09 0.40 2.37; H5 -2.60 -0.50 2.72; C6 -2.86 1.44 1.61; H7 -3.90 1.46 2.00; C8 -2.10 2.73 1.84; H9 -2.72 3.55 2.25; C10 -0.98 2.39 2.71; H11 -0.24 3.11 3.05; C12 -0.14 -1.60 2.51; O13 -0.25 -2.59 3.10; C14 1.60 0.35 2.45; O15 2.57 0.51 3.05; Co(s) 0.29 -0.35 -0.78; Si(s) -1.78 -0.38 0.10; Si(s) 1.28 1.52 0.07; Co(s) -3.02 1.47 -0.51; Si(s) -1.81 3.47 0.01"}}, "notes": ["Whatever has over nine atoms other than H is in a wider cell than the rest. Each energy is taken against its own cell's clean slab."], "run_times": ["a search for a fragment's poses with the learned potential PET-MAD (159 atoms): 2,742 s on 16 vCPUs (AMD EPYC).", "a search for a step's saddles with the learned potential PET-MAD (159 atoms): 10,193 s on 16 vCPUs (AMD EPYC).", "rev-vdW-DF2 search for a saddle and its ends in our DFT code, with the learned potential PET-MAD choosing the steps, 2 runs (159 atoms): 737 to 2,481 s each on 16 vCPUs (AMD EPYC).", "rev-vdW-DF2 relaxation of a slab in our DFT code (144 atoms): 66 s on 16 vCPUs (AMD EPYC).", "rev-vdW-DF2 single point on a slab in our DFT code, with a search for lower electronic states, 3 runs (144 to 159 atoms): 41 to 1,022 s each on 16 vCPUs (AMD EPYC).", "r²SCAN+rVV10 single point on a slab in our DFT code, with a search for lower electronic states, 2 runs (144 to 159 atoms): 256 to 424 s each on 16 vCPUs (AMD EPYC).", "optB88-vdW single point on a slab in our DFT code, with a search for lower electronic states, 2 runs (144 to 159 atoms): 76 to 154 s each on 16 vCPUs (AMD EPYC).", "RPBE single point on a slab in our DFT code, with a search for lower electronic states, 2 runs (144 to 159 atoms): 65 to 107 s each on 16 vCPUs (AMD EPYC).", "searches for saddles and their ends with a learned potential, and not DFT (159 atoms): 15 s on one shared H100.", "rev-vdW-DF2 force constants of an adsorbate by finite differences in our DFT code, 3 runs (159 atoms): 828 to 1,458 s each on 16 vCPUs (AMD EPYC)."]}